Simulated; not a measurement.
{"formula": "TlCr5Se8", "space_group": "C2/m", "property": "the gap and the moments in HISS, a hybrid with two range separations", "method": {"name": "a middle-range hybrid, starting from the crystal as relaxed in r²SCAN", "program": "dft", "run_in": "HISS", "in_general": "HISS has exact exchange only at middle range (Lucero et al., 2012). Spin–orbit coupling and zero-point motion are left out. Allowing for those, in our tests it usually beat HSE06 in main-group semiconductors above 1.5 eV (tetrahedral ones mostly within 0.3), copper and silver halides, and wide-gap ionic crystals, though there it stays too narrow. Narrower gaps were too wide, and transition-metal oxides' by up to 3 eV. The DFT code gives the levels and the moments, and our own scripts find the band edges among them.", "caveats": ["Spin–orbit coupling, which is left out, may narrow this gap. In our tests on 202 insulators with thallium, pooled over methods from PBE and r²SCAN to hybrids and G₀W₀, it took 0.15 eV off the gap in the median, and up to 1.0.", "The authors of HISS fitted its three parameters partly to the band gaps of a small set of solids, and this crystal may have been among them."]}, "notes": ["The DFT code calculated the crystal as relaxed in r²SCAN, with no atom moved and in its magnetic order, in HISS, which has exact exchange only at middle range, on PBE: at most 36%, where two electrons are 0.8 Å apart, and none where they meet or are far apart."], "structure": {"cell": {"a": 18.949, "b": 3.665, "c": 9.089, "beta": 105.32}, "sites": [["Tl", "2a", 0, 0, 0], ["Cr", "2d", 0, 0.5, 0.5], ["Cr", "4i", 0.1578, 0, 0.4743], ["Cr", "4i", 0.2044, 0, 0.8343], ["Se", "4i", 0.0761, 0, 0.6515], ["Se", "4i", 0.2619, 0, 0.3441], ["Se", "4i", 0.3299, 0, 0.0109], ["Se", "4i", 0.4164, 0, 0.6775]], "relaxed_in": "r²SCAN", "starting_structure": "a measured one from the Crystallography Open Database"}, "values": {"band_gap_by_HISS_in_eV": 1.09, "excess_of_the_least_direct_gap_over_the_band_gap_by_HISS_in_eV": 0.21}, "notes_on_the_results": {"notes": ["Band gap (HISS): 1.09 eV, indirect, from the zone-boundary point k = (0, 0, 0.5) to a point near k = (1, 0.47, −0.5). Both edges belong to the majority spin. The least direct gap within one spin is 1.29 eV, at a point near k = (0, 0.16, 0). Spin–orbit coupling, which is left out, may narrow this gap. In our tests on 202 insulators with thallium, pooled over methods from PBE and r²SCAN to hybrids and G₀W₀, it took 0.15 eV off the gap in the median, and up to 1.0. r²SCAN's own gap is 0.42 eV, from the zone-boundary point k = (1, 0, −0.5) to a point near k = (1, 0.47, −0.5), and its least direct gap within one spin is 0.65 eV. Here k is in the reciprocal axes of the conventional cell.", "Moments in HISS: Cr1 3.01 (2.89 before), Cr2 3.07 (2.94 before), Cr3 3.07 (2.94 before), Se1 0.15 (0.11 before), Se3 0.21 (0.15 before), Se4 0.17 (0.12 before) μB, with a net moment of 15.00 μB per formula unit."]}, "run_times": {"this_calculation": ["HISS single point with band energies (14 atoms, 36 k-points, bands at 10 k-points, spin-polarised): 8.2 min on 16 vCPUs (AMD EPYC)."]}}